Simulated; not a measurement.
{"formula": "PdZrTe3", "space_group": "P2_1/m", "property": "optical response and colour of a metal", "method": {"name": "r²SCAN+rVV10", "program": "dft", "known_error": "In our tests on 21 metals, its reflectance near 633 nm missed the measured one by 4 percentage points in the median, but by 19 to 28 in copper, TiN and AuAl₂, and in an earlier test by 38 in VN."}, "notes": ["The spectrum is that of independent particles, without local fields or spin–orbit coupling. The free electrons' damping isn't calculated, but taken as 0.1 eV. The transitions between bands are smeared by 0.1 eV, and their lifetimes, which would smooth peaks and dips, are left out.", "A reflectance is a flat surface's at normal incidence, and the colour is that of its mirror reflection in daylight. They and ε are means over polarisations. The film is free-standing and has that mean ε, and the sunlight is AM1.5G. The sphere is far smaller than the wavelength, and a value for a range is a mean over photon energy. The dip is the lowest clear local minimum from 390 to 750 nm, and its place is only rough.", "Local fields would change ε most for light polarised perpendicular to its layers.", "The lowest plasmon is taken as the first energy at which ε₁ rises through zero with an ε₂ under 2, or under 5 if that zero is sharp. The strongest peak of energy loss can lie far higher. Over 8 eV ε₁ often grazes zero, so the plasmon can be many eV wide, and another zero could have counted. Its energy hasn't been tested against measurement."], "values": {"unscreened_plasma_energy_of_free_electrons_eV": 2.96, "least_unscreened_plasma_energy_over_polarisations_eV": 1.77, "polarisation_of_plasmon_and_onset": "in the direction in which the crystal conducts best", "lowest_plasmon_eV": 17.01, "interband_onset_eV": null, "reflectance_percent": {"450 nm": 39, "550 nm": 43, "633 nm": 39, "650 nm": 38}, "permittivity_at_633_nm": {"ε1": 5.6, "ε2": 11}, "dip_in_reflectance": {"wavelength_nm": 680, "reflectance_percent": 37}, "interband_ε2": {"0.5 eV": 41, "0.75 eV": 26, "1 eV": 24, "1.25 eV": 14, "1.5 eV": 9.8, "2 eV": 12, "3 eV": 9.5, "5 eV": 7.3}, "colour_CIELAB": {"L*": 71, "a*": -3, "b*": 3, "C*": 4}, "sunlight_absorbed_by_an_opaque_piece_percent": 53, "daylight_through_a_10_nm_film_percent": 35, "width_of_hyperbolic_range_eV": 0.0, "absorption_of_a_small_sphere_in_water_um2_per_um3": {"400 to 700 nm": 18, "700 to 1350 nm": 9.6}, "mean_interband_ε2_from_800_to_2500_nm": 22}, "structure": {"cell": {"a": 6.364, "b": 3.946, "c": 10.952, "beta": 94.31}, "sites": [["Pd", "2e", 0.0068, 0.25, 0.0913], ["Zr", "2e", 0.9679, 0.25, 0.6943], ["Te", "2e", 0.2696, 0.25, 0.9028], ["Te", "2e", 0.3395, 0.25, 0.2589], ["Te", "2e", 0.7808, 0.25, 0.4316]], "relaxed_in": "r²SCAN+rVV10", "starting_structure": "a calculated one from the Alexandria database"}, "ground_state": {"method": "r²SCAN+rVV10", "program": "dft", "energy_above_hull_meV_per_atom": 87, "magnetic_order": "none"}, "notes_on_the_results": {"notes": ["The free electrons' plasma energy is 2.96 eV (4.0 along b, 2.6 at 19° from a and 1.8 at 15° from c). The plasmon is given for light polarised in the direction in which the crystal conducts best. That polarisation's ε₁ first rises through zero at 1.40 eV, but with an ε₂ of 9.6 that is too damped to count as a plasmon. The lowest zero that is sharp, or has little loss, is the plasmon at 17.01 eV.", "Up to 8 eV, the mean ε₂ of the transitions between bands has a local peak of 13 at 2.2 eV. For light polarised in the direction in which the crystal conducts best, the ε₂ of the transitions between bands is already over 1 at 0.3 eV, the lowest energy that is looked at, so no onset is given. A clear window, in which it stays under 1 just above the plasmon, is looked for only where the plasmon lies under 5 eV.", "At 633 nm, depending on the polarisation, the reflectance runs from 37 to 42%, a contrast of 5 points.", "Between 0.5 and 5 eV, a small sphere of it in water absorbs with its most prominent peak at 1.51 eV, where its cross-section for each volume is 13 μm² per μm³ and ε is −3.8 + 8.5i for the polarisation that absorbs most. By 5 eV that cross-section has risen further, to 52. The sphere's plasmon needs ε₁ near −3.5 and a small ε₂.", "From 0.46 eV to 1.69 eV, ε₁ is negative for one polarisation and positive for another, and that is the widest of several such stretches. But to count as hyperbolic it has to be larger in size than ε₂ in both, and no such range is 0.05 eV wide. Within that stretch it comes nearest at 1.51 eV, where ε is −3.8 + 8.5i at 47° from c and 5.0 + 11i at 42° from a."]}, "run_times": {"this_property": ["r²SCAN+rVV10 single point with independent-particle optics (10 atoms, 210 k-points, 105-point k-mesh for the optics, 175 bands, k·p interpolation between the k-points): 51 s on 16 vCPUs (AMD EPYC)."]}}